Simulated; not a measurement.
{"reaction": "Co(MeCp)(chd) + NH3 → Co(NH2)(chd) + MeCpH", "what": "Exchange of MeCp in (1,3-cyclohexadiene)(methylcyclopentadienyl)cobalt with NH3, in the gas", "ligands": {"MeCp": "methylcyclopentadienyl", "chd": "1,3-cyclohexadiene", "NH2": "amido"}, "about": "Each species is calculated as one uncharged molecule in vacuum, in its lowest form found, whatever its form in a real solid, liquid or vapour. Molecules are chosen to fill series, and some have never been made.", "series": ["Exchange of MeCp in M(MeCp)(chd) with NH3, in the gas", "Exchange of X in Co(chd)X with NH3, in the gas"], "method": {"program": "The DFT code, in Gaussian basis sets, with all electrons and scalar relativity (X2C).", "structures": "Shapes, conformers and spins were searched with the learned potential OrbMol-v2. The lowest few of each spin were then relaxed in PBE0-D3(BJ), which also gave the harmonic vibrations. That used x2c-TZVPPall on C and H, and the energies' basis on other atoms.", "energies": "Single points on those structures, each with a search for lower electronic states, in x2c-TZVPPall (quadruple zeta from K on) with added diffuse functions, and with no counterpoise correction. Open shells are unrestricted, and so is a singlet where that lowers it. Each species has the spin that is lowest in ωB97M-V, which is the main method. ωB97M(2) is a double hybrid. Its second-order term can fail badly for a partly filled d shell, above all in the first row.", "CCSD(T)": "On restricted Hartree–Fock orbitals, in x2c-TZVPPall, plus MP2's change on going to x2c-QZVPPall with added diffuse functions. Hf to Hg instead have cc-pwCVTZ-PP and cc-pwCVQZ-PP, with core potentials. The valence is correlated, with any shells just under it, and the rest is frozen. It isn't extrapolated to a complete basis.", "thermal_terms": "An ideal gas at 1 bar, of rigid rotors with PBE0-D3(BJ)'s unscaled harmonic vibrations. The entropy of modes under about 100 cm⁻¹ is damped by Grimme's formula. Only one conformer counts, so entropies and free energies of floppy molecules are rough. All the methods share these terms, and the spin–orbit shift.", "charges_and_bond_orders": "Intrinsic charges and spin populations come from the DFT code's own form of intrinsic atomic orbitals, and bond orders are Wiberg–Mayer indices in similar orbitals.", "spin_orbit_coupling": "Only degenerate radicals' first-order lowering is counted, from their PBE0 orbitals, or for a free atom from the DFT code's built-in PBE atom."}, "check_against_measurements": "This reaction counts as unchecked, as the check had too few cases like it. On 30 measured exchange enthalpies (nearly all the mean, per ligand, of replacing all of a centre's halides, methyls or hydrides with HF or water), ωB97M-V is off by a mean of 5 kJ/mol (11%), and passes the marks that were set beforehand.", "check_of_the_search": "Of 139 random reactions that were searched again, with 2.5 times the effort and other random starts, 0 of 263 species and 2 of 32 saddles came out over 4 kJ/mol lower. The largest fall in a barrier was 41 kJ/mol (13%). The reaction enthalpies moved by a mean of 0.1 kJ/mol (0.04%). That leaves out 1 whose repeat hadn't ended.", "doubts": ["Some of these results are doubtful; see the notes after them."], "products_less_reactants": {"enthalpy_at_298_K_kJ_per_mol": {"ωB97M-V": 168.1, "PBE0-D3(BJ)": 164.7, "r²SCAN-D4": 208.5, "ωB97M(2)": 372.7, "CCSD(T)": 246.5}, "agreement": "The 5 values agree on its sign. They span 208 kJ/mol, or 124% of ωB97M-V's.", "its_parts_kJ_per_mol": {"ωB97M-V electronic energy": 175.6, "spin–orbit shift": 0.0, "PBE0-D3(BJ) zero-point energy": -8.0, "heating to 298 K": 0.6}, "PBE0-D3(BJ)_entropy_at_298_K_J_per_mol_K": 75, "ωB97M-V_Gibbs_energy_at_1_bar_kJ_per_mol": {"298 K": 146, "500 K": 130, "700 K": 113}, "D3(BJ)_dispersion's_part_of_PBE0's_value_kJ_per_mol": 15.0}, "barrier": {"path": "One step, in the reactant's spin, in which one molecule of the co-reactant binds to the centre, and passes a hydrogen to the leaving ligand's donor atom. No other mechanism was searched, and one may be faster. No saddle in the product's spin was searched, nor the crossing to it, so the real rate may be higher or lower by powers of ten. Any complex of the two reactants isn't calculated here. Where a Lewis acid meets a base such as NH3 or H2O, the barrier from their complex can be higher by 100 kJ/mol or more.", "search": "It's the lowest found in 24 tries with the learned potential OrbMol-v2, refined in PBE0-D3(BJ). It was followed downhill to both sides in PBE0-D3(BJ) too.", "check_against_measurements": "This kind of step is unchecked, as the check had no such case. A check on 9 measured activation energies (of β-hydride elimination from alkyls of B, Al and Ga, and of the decay of SiH4, Si2H6 and GeH4) missed its marks, as only 5 gave a saddle in PBE0. With ωB97M-V added for such saddles, 9 of the same cases give one, and ωB97M-V is off by a mean of 10 kJ/mol (6.3%), and most on Si2H6, whose saddle lies under its products. Its changes between like molecules are 83% off, and too few are clear for a verdict.", "notes": ["The saddle is a singlet, and leads to products of that spin or to their complex. Reaching the triplet product needs a change of spin, and a saddle in that spin may lie lower."], "from_the_separate_reactants_to_the_saddle_without_tunnelling": {"enthalpy_at_298_K_kJ_per_mol": {"ωB97M-V": 190.3, "PBE0-D3(BJ)": 174.9, "r²SCAN-D4": 175.9, "ωB97M(2)": 289.6, "CCSD(T)": 215.8}, "agreement": "The 5 values agree on its sign. They span 115 kJ/mol, or 60% of ωB97M-V's.", "its_parts_kJ_per_mol": {"ωB97M-V electronic energy": 200.5, "spin–orbit shift": 0.0, "PBE0-D3(BJ) zero-point energy": -8.5, "heating to 298 K": -1.7}, "PBE0-D3(BJ)_entropy_at_298_K_J_per_mol_K": -132, "ωB97M-V_Gibbs_energy_at_1_bar_kJ_per_mol": {"298 K": 230, "500 K": 258, "700 K": 286}, "D3(BJ)_dispersion's_part_of_PBE0's_value_kJ_per_mol": -11.6}, "saddle_in_PBE0-D3(BJ)": {"imaginary_wavenumber_cm⁻¹": 418, "breaking": [{"bond": "N–H", "length_Å": 1.651, "order": 0.22}, {"bond": "Co–C", "length_Å": 3.043, "order": 0.0}], "forming": [{"bond": "C–H", "length_Å": 1.193, "order": 0.63}, {"bond": "Co–N", "length_Å": 1.899, "order": 0.5}], "moving_hydrogen's_intrinsic_charge_e": 0.24, "centre's_intrinsic_charge_e": 0.97, "atoms_Å": "Co 0.000 0.000 0.000; C 0.824 -2.915 0.287; C 0.633 -2.330 1.619; C 1.667 -2.341 2.681; C -0.570 -1.675 1.640; C -1.251 -1.900 0.378; C -0.440 -2.667 -0.416; H 1.317 -3.880 0.188; H 2.592 -1.880 2.320; H 1.918 -3.362 2.979; H 1.339 -1.797 3.567; H -0.977 -1.136 2.484; H -2.261 -1.596 0.149; H -0.670 -3.006 -1.415; C 0.245 2.349 -1.554; C 0.867 2.690 -0.192; C 0.329 1.786 0.892; C -1.042 1.452 0.927; C -1.622 1.148 -0.325; C -0.745 1.216 -1.430; H -0.257 3.227 -1.977; H 1.022 2.069 -2.268; H 1.954 2.593 -0.235; H 0.665 3.735 0.071; H 0.857 1.815 1.841; H -1.572 1.251 1.850; H -2.612 0.714 -0.391; H -1.092 0.784 -2.364; N 1.725 -0.498 -0.619; H 1.532 -2.080 -0.187; H 2.480 0.055 -0.232; H 1.829 -0.441 -1.626"}}, "rates": {"method": "Transition-state theory for this one path, with no tunnelling or recrossing, for a free precursor molecule in 100 Pa of the co-reactant. It's capped where the step or its reverse would outrun the collisions of hard spheres 5 Å across. Where the two bind by over about 90 kJ/mol, most of the precursor can be held as their complex, and reacts more slowly than this. No saddle in the product's spin was searched, nor the crossing to it, so the real rate may be higher or lower by powers of ten. It's the forward rate alone, in the high-pressure limit, so a small molecule at a reactor's pressure can be far slower, and a surface far faster. The rates aren't checked against measurements, and an error of 10 kJ/mol changes one 8-fold at 300 °C. The methods share their entropies, whose error can be tenfold too, and isn't in the spread.", "200 °C": {"log10_of_the_rate_per_s": {"ωB97M-V": -18.1, "PBE0-D3(BJ)": -16.4, "r²SCAN-D4": -16.5, "ωB97M(2)": -30.4, "CCSD(T)": -20.9}, "spread_across_methods_in_powers_of_ten": 14.0, "in_ωB97M-V": {"set_by": "the saddle", "ΔH_kJ_per_mol": 192, "log10_of_the_prefactor_of_exp(−ΔH/RT)_per_s": 3.1}}, "300 °C": {"log10_of_the_rate_per_s": {"ωB97M-V": -14.4, "PBE0-D3(BJ)": -13.0, "r²SCAN-D4": -13.0, "ωB97M(2)": -23.4, "CCSD(T)": -16.7}, "spread_across_methods_in_powers_of_ten": 10.5, "in_ωB97M-V": {"set_by": "the saddle", "ΔH_kJ_per_mol": 192, "log10_of_the_prefactor_of_exp(−ΔH/RT)_per_s": 3.2}}, "400 °C": {"log10_of_the_rate_per_s": {"ωB97M-V": -11.7, "PBE0-D3(BJ)": -10.5, "r²SCAN-D4": -10.6, "ωB97M(2)": -19.4, "CCSD(T)": -13.7}, "spread_across_methods_in_powers_of_ten": 8.9, "in_ωB97M-V": {"set_by": "the saddle", "ΔH_kJ_per_mol": 194, "log10_of_the_prefactor_of_exp(−ΔH/RT)_per_s": 3.3}}}, "species": [{"species": "Co(MeCp)(chd)", "name": "(1,3-cyclohexadiene)(methylcyclopentadienyl)cobalt", "formula": "C12H15Co", "spin": "singlet", "spins_tried": ["singlet", "triplet"], "starts_relaxed": {"by the learned potential": 98, "by DFT, until clearly higher": 7}, "in_PBE0-D3(BJ)": {"bonds_to_the_centre": [{"ligand": "MeCp", "count": 1, "binds": "by 5 of its 5 possible donor atoms", "distances_Å": {"Co–C": [2.029, 2.031, 2.048, 2.079, 2.083]}, "sum_of_those_bonds'_orders": 1.2, "ligand's_intrinsic_charge_e": -0.42}, {"ligand": "chd", "count": 1, "binds": "by 4 of its 4 possible donor atoms", "distances_Å": {"Co–C": [1.953, 1.954, 1.998, 2.001]}, "sum_of_those_bonds'_orders": 1.8, "ligand's_intrinsic_charge_e": -0.43}], "angles_degrees": {"MeCp–Co–chd": [175]}, "centre's_charge_e": {"intrinsic": 0.85, "Bader": 0.66}, "dipole_moment_D": 0.63, "highest_filled_level_eV": -5.61, "orbital_gap_eV": 5.34, "zero_point_energy_kJ_per_mol": 625.0, "entropy_at_298_K_J_per_mol_K": 444, "strongest_harmonic_infrared_bands_[cm⁻¹,km/mol]": [[3008, 28], [3023, 126], [3047, 31], [3084, 36], [3144, 45]], "atoms_Å": "Co 0.000 0.000 0.000; C 0.807 -1.810 -0.436; C 1.346 -1.326 0.791; C 2.786 -1.092 1.088; C 0.266 -1.168 1.704; C -0.933 -1.534 1.048; C -0.600 -1.920 -0.276; H 1.371 -2.039 -1.326; H 3.335 -0.815 0.188; H 3.244 -1.997 1.495; H 2.915 -0.297 1.824; H 0.354 -0.801 2.715; H -1.927 -1.495 1.466; H -1.300 -2.223 -1.039; C -0.038 1.412 -2.514; C 1.282 1.807 -1.848; C 1.207 1.550 -0.364; C 0.059 1.913 0.390; C -1.166 1.552 -0.227; C -1.006 0.899 -1.478; H -0.478 2.260 -3.052; H 0.129 0.633 -3.261; H 2.111 1.232 -2.268; H 1.518 2.862 -2.035; H 2.157 1.585 0.163; H 0.098 2.273 1.410; H -2.110 1.621 0.299; H -1.886 0.398 -1.873"}}, {"species": "NH3", "name": "ammonia", "formula": "H3N", "smiles": "N", "spin": "singlet"}, {"species": "Co(NH2)(chd)", "name": "amido(1,3-cyclohexadiene)cobalt", "formula": "C6H10CoN", "spin": "triplet", "⟨S²⟩_in_ωB97M-V": 2.123, "spins_tried": ["singlet", "triplet"], "electronic_energies_of_other_low_spins_over_this_one_kJ_per_mol": {"broken-symmetry singlet (a mixture of spins, with ⟨S²⟩ = 0.41 in ωB97M-V)": {"ωB97M-V": 37.2, "PBE0-D3(BJ)": 34.4, "r²SCAN-D4": 7.5, "ωB97M(2)": -64.2}}, "starts_relaxed": {"by the learned potential": 98, "by DFT, until clearly higher": 2}, "in_PBE0-D3(BJ)": {"bonds_to_the_centre": [{"ligand": "NH2", "count": 1, "distances_Å": {"Co–N": 1.817}, "bond_order": 0.69, "relaxed_force_constant_N_per_m": 298, "ligand's_intrinsic_charge_e": -0.56}, {"ligand": "chd", "count": 1, "binds": "by 4 of its 4 possible donor atoms", "distances_Å": {"Co–C": [2.036, 2.105, 2.107, 2.205]}, "sum_of_those_bonds'_orders": 1.17, "ligand's_intrinsic_charge_e": -0.44}], "angles_degrees": {"N–Co–chd": [155]}, "centre's_charge_e": {"intrinsic": 1.0, "Bader": 0.88}, "centre's_intrinsic_spin_population": 2.14, "dipole_moment_D": 1.57, "highest_filled_level_eV": -5.46, "orbital_gap_eV": 4.03, "zero_point_energy_kJ_per_mol": 390.9, "entropy_at_298_K_J_per_mol_K": 399, "strongest_harmonic_infrared_bands_[cm⁻¹,km/mol]": [[361, 91], [665, 61], [761, 42], [918, 20], [3029, 66]], "atoms_Å": "Co 0.000 0.000 0.000; N 0.383 -1.649 -0.659; H 1.065 -2.267 -0.243; H 0.267 -1.909 -1.627; C 1.210 2.258 -1.214; C 0.071 1.771 -2.130; C -1.141 1.301 -1.367; C -1.356 1.613 -0.040; C -0.223 1.856 0.807; C 1.042 1.816 0.220; H 2.174 1.923 -1.599; H 1.241 3.354 -1.224; H 0.421 0.964 -2.780; H -0.229 2.582 -2.804; H -1.973 0.928 -1.953; H -2.334 1.469 0.404; H -0.350 1.917 1.881; H 1.913 1.885 0.861"}}, {"species": "MeCpH", "name": "1-methylcyclopentadiene", "formula": "C6H8", "smiles": "CC1=CC=CC1", "spin": "singlet"}], "notes_on_the_results": {"doubts": ["ωB97M-V's reaction energy is 78 kJ/mol below CCSD(T)'s 254 (both electronic), so the main value is unsure.", "The reaction energy by ωB97M(2) lies 164 kJ/mol outside the range of ωB97M-V, PBE0-D3(BJ) and r²SCAN-D4. Either side may be wrong, as where one determinant describes a species badly.", "ωB97M-V's barrier is 26 kJ/mol below CCSD(T)'s 226 (both electronic), so the main value is unsure.", "The barrier by ωB97M(2) lies 99 kJ/mol outside the range of ωB97M-V, PBE0-D3(BJ) and r²SCAN-D4. Either side may be wrong, as where one determinant describes a species badly.", "The methods disagree on the spin of Co(NH2)(chd): the broken-symmetry singlet (a mixture of spins, with ⟨S²⟩ = 0.41 in ωB97M-V) is lower in ωB97M(2). Every value is for the triplet.", "In ωB97M-V, the saddle is a mixture of spins (⟨S²⟩ is 0.52, against 0.00 for a pure singlet), and its energy isn't corrected for that.", "CCSD(T) is unsure for Co(MeCp)(chd), whose T1 diagnostic is 0.041.", "CCSD(T) is unsure for the saddle, whose T1 diagnostic is 0.045."]}, "run_times": ["search over shapes, conformers and spins, with the learned potential OrbMol-v2, 4 runs (4 to 28 atoms): 11 to 520 s each on 4 vCPUs (AMD EPYC).", "PBE0-D3(BJ) relaxations and vibrations, in the DFT code (28 atoms): 1,432 s on 16 vCPUs (AMD EPYC).", "single points in four functionals, with PBE0's charges and bond orders, in the DFT code, 2 runs (28 to 32 atoms): 641 to 648 s each on 16 vCPUs (AMD EPYC).", "PBE0-D3(BJ) relaxations and vibrations, in the DFT code, 2 runs (4 to 14 atoms): 7 to 38 s each on 4 vCPUs (AMD EPYC).", "single points in four functionals, with PBE0's charges and bond orders, in the DFT code, 2 runs (4 to 14 atoms): 15 to 54 s each on 4 vCPUs (AMD EPYC).", "PBE0-D3(BJ) relaxations and vibrations, in the DFT code (18 atoms): 788 s on 8 vCPUs (AMD EPYC).", "single points in four functionals, with PBE0's charges and bond orders, in the DFT code, 2 runs (18 atoms): 282 to 386 s each on 8 vCPUs (AMD EPYC).", "CCSD(T) in a triple-zeta basis, and MP2 in a quadruple-zeta one, in the DFT code, 2 runs (28 to 32 atoms): 77 to 174 s each on one H200.", "CCSD(T) in a triple-zeta basis, and MP2 in a quadruple-zeta one, in the DFT code (4 atoms): 3 s on 4 vCPUs (AMD EPYC).", "CCSD(T) in a triple-zeta basis, and MP2 in a quadruple-zeta one, in the DFT code, in which at least one calculation stopped for want of memory (18 atoms): 377 s on 16 vCPUs (AMD EPYC).", "CCSD(T) in a triple-zeta basis, and MP2 in a quadruple-zeta one, in the DFT code (18 atoms): 2,193 s on 32 vCPUs (AMD EPYC).", "CCSD(T) in a triple-zeta basis, and MP2 in a quadruple-zeta one, in the DFT code (14 atoms): 27 s on 16 vCPUs (AMD EPYC).", "search for the saddle point, with the learned potential OrbMol-v2 (32 atoms): 1,144 s on 4 vCPUs (AMD EPYC).", "PBE0-D3(BJ) saddle search and vibrations, in the DFT code (32 atoms): 1,897 s on 16 vCPUs (AMD EPYC)."]}